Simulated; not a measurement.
{"formula": "AcPdSb", "space_group": "P6_3/mmc", "property": "Mössbauer parameters", "of": {"nucleus": "121Sb"}, "method": {"name": "r²SCAN+rVV10", "program": "dft", "known_error": "In our tests its isomer shifts missed 16 measured ones by 0.5 mm/s on average, and its quadrupole couplings missed 83 measured ones of various elements, three of them Sb's, by 10% in the median."}, "notes": ["The parameters are for atoms at rest. Velocities are for the γ ray of 37.13 keV. The coupling is eQVzz, for the ground level's tabulated quadrupole moment Q of −543 mb (Stone, IAEA, INDC(NDS)-0833, 2021).", "The isomer shift is against InSb, from the density at the nucleus by a straight line that is fitted to the measured shifts of 16 sites. In our tests that line put InSb itself at +0.47 mm/s, and not at zero. How well it ranks similar crystals hasn't been tested.", "Spin–orbit coupling is left out, which can move the gradients at and beside Sb. In our tests it moved some heavy elements' by next to nothing, and Bi's in Bi₂Se₃ by over half."], "values": {"sites": {"Sb": {"isomer_shift_mm_per_s": 1.95, "quadrupole_coupling_mm_per_s": 4.38, "Vzz_1e21_V_per_m2": -10.0, "asymmetry": 0, "Vzz_axis": "along c"}}}, "structure": {"cell": {"a": 4.673, "c": 8.599}, "sites": [["Ac", "2a", 0, 0, 0], ["Pd", "2c", "1/3", "2/3", 0.25], ["Sb", "2d", "1/3", "2/3", 0.75]], "relaxed_in": "r²SCAN+rVV10", "starting_structure": "a calculated one from the Alexandria database"}, "ground_state": {"method": "r²SCAN+rVV10", "program": "dft", "energy_above_hull_meV_per_atom": 0, "magnetic_order": "none"}, "notes_on_the_results": {"notes": ["By Löwdin's projections, Sb's valence shell holds 1.41 s and 3.69 p electrons, of which the p orbital along the axis of Vzz holds 1.31 electrons, and the two across it 1.19 each on average. These counts move charge from anions to cations, so they compare only between sites with like neighbours, and to about 0.03 electron. In our tests an imbalance of under 0.2 electron followed the gradient poorly. In a few test crystals an s electron was worth about −19 mm/s of shift, and a p electron +1."]}, "run_times": {"this_property": ["r²SCAN+rVV10 single point with electric field gradients (6 atoms, 3,000 k-points): 20 s on 16 vCPUs (Intel Xeon).", "r²SCAN+rVV10 single point with electric field gradients (6 atoms, 1,568 k-points): 41 s on 4 vCPUs (Intel Xeon).", "r²SCAN+rVV10 single point (6 atoms, 726 k-points): 46 s on 4 vCPUs (Intel Xeon).", "Together these used 11 vCPU-minutes."]}}